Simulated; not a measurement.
{"formula": "Pb2ZnPuO8", "space_group": "C2/m", "property": "relaxed structure and formation energy", "method": {"name": "r²SCAN", "program": "dft", "known_error": "On compounds of Pa to Cm in our tests, with or without rVV10, it missed over 50 measured formation enthalpies by 0.07 to 0.08 eV per atom and 147 volumes by 2.2% on average."}, "notes": ["A learned potential took the relaxation's first steps, and DFT finished it. No distortion of lower symmetry was looked for, except any that an order of spins or orbitals brings, so the crystal may be unstable against one.", "The values with spin–orbit coupling rest on a further run, with no atom moved and the spins started along c. All the others leave it out. With Pa to Cm we haven't tested the coupling's effect on the formation energy against measurement, and it can differ much between functionals and between programs.", "The hull is built from a list of measured and predicted phases of these elements, in the same method. Most of those were relaxed by a learned potential and then loosely by DFT, which in a few left the potential's cell as it was.", "In our tests the cohesive energies of Th to Cm missed by up to 1 eV per atom.", "Without spin–orbit coupling, which lowers free atoms of Tl, Pb, Bi and Po, the cohesive energy is too high.", "The density takes Pu's mass number as 244.", "A label such as O1 counts that element's sites, in the structure's order.", "Our list of phases has no other structure of this formula, so none was compared.", "A partly filled 5f shell has several states in r²SCAN, and a calculation can end in one that is up to 0.1 eV per atom above the lowest, with another gap and another ranking of the magnetic orders.", "The moments on plutonium are the spins alone, without the orbital moment, which opposes the spin and is usually as large or larger. The real moments on plutonium, and their order, may be quite different, or they may vanish.", "Plutonium has no stable isotope, so this crystal is radioactive.", "Its gap is called direct or indirect in the zone of the magnetic cell, which is twice as large as the crystal's primitive cell and folds its bands. r²SCAN puts the filled 5f levels of plutonium too high and the empty ones too low, so the real gap may be much wider than r²SCAN's, as it was by 1.5 to 2 eV in our tests of three dioxides.", "r²SCAN can choose the wrong magnetic order, or give one to a crystal that really has none."], "structure": {"cell": {"a": 7.356, "b": 7.102, "c": 6.462, "beta": 94.66}, "sites": [["Pb", "4i", 0.4636, 0, 0.2398], ["Zn", "2a", 0, 0, 0], ["Pu", "2c", 0, 0, 0.5], ["O", "4g", 0, 0.2994, 0], ["O", "4h", 0, 0.3097, 0.5], ["O", "4i", 0.1737, 0, 0.2453], ["O", "4i", 0.1903, 0, 0.7053]], "relaxed_in": "r²SCAN", "before_relaxation": {"source": "a calculated one from the Alexandria database", "space_group": "C2/m", "cell": {"a": 7.443, "b": 7.146, "c": 6.593, "beta": 93.9}, "sites": [["Pb", "4i", 0.4642, 0, 0.2403], ["Zn", "2a", 0, 0, 0], ["Pu", "2c", 0, 0, 0.5], ["O", "4g", 0, 0.2975, 0], ["O", "4h", 0, 0.3061, 0.5], ["O", "4i", 0.1705, 0, 0.2486], ["O", "4i", 0.1896, 0, 0.7038]]}}, "values": {"formation_energy_eV_per_atom": -1.58, "energy_above_hull_meV_per_atom": 72, "cohesive_energy_eV_per_atom": 4.34, "band_gap_eV": 1.03, "gap_is_direct": false, "least_direct_gap_eV": 1.18, "density_g_per_cm3": 8.41, "volume_Å3_per_atom": 14.02, "magnetic_order": "antiferromagnetic", "kind_of_order_is_decided_in_this_method": true, "net_moment_μB_per_formula_unit": 0.0, "formation_energy_with_spin_orbit_eV_per_atom": -1.576, "band_gap_with_spin_orbit_eV": 0.96, "dimensions_of_bonding": 3, "is_polar": false, "nearest_neighbours_Å": {"Pu–O": 1.85, "Zn–O": 1.95, "Pb–O": 2.14}, "neighbours": {"Pb": "6 O (3 at 2.14, 2 at 2.16 and 1 at 2.54 Å)", "Zn": "6 O (2 at 1.95, 2 at 2.13 and 2 at 2.45 Å) [ZnO₆ octahedron, uneven bonds, angles 75 to 105°]", "Pu": "6 O (2 at 1.85, 2 at 2.16 and 2 at 2.20 Å, the nearest two 180° apart) [PuO₆ octahedron, uneven bonds, angles 85 to 95°]", "O1": "1 Zn at 2.13 Å and 2 Pb at 2.14 Å", "O2": "2 Pb at 2.16 Å and 1 Pu at 2.20 Å", "O3": "1 Zn at 1.95 Å, 1 Pb at 2.14 Å and 1 Pu at 2.16 Å", "O4": "1 Pu at 1.85 Å, 1 Zn at 2.45 Å and 1 Pb at 2.54 Å"}, "shortest_distances_of_other_pairs_Å": {"Pb–Pb": 3.19, "Zn–Pu": 3.23, "Pb–Zn": 3.63, "Pb–Pu": 3.92}, "lowest_mixture_of_other_formulas": [{"formula": "PbO2", "space_group": "P4_2/mnm", "share_of_atoms": 0.5, "formation_energy_eV_per_atom": -0.964, "structure_is_from": "the Materials Project"}, {"formula": "PuO2", "space_group": "Fm-3m", "share_of_atoms": 0.25, "formation_energy_eV_per_atom": -3.581, "structure_is_from": "the Materials Project"}, {"formula": "ZnO", "space_group": "P6_3mc", "share_of_atoms": 0.167, "formation_energy_eV_per_atom": -1.636, "structure_is_from": "the Materials Project"}, {"formula": "O2", "space_group": "C2/m", "share_of_atoms": 0.083, "formation_energy_eV_per_atom": -0.028, "structure_is_from": "the Materials Project"}], "energy_above_that_mixture_meV_per_atom": 72}, "notes_on_the_results": {"notes": ["Through its 6 O, Pb shares edges with 2 Pb, and corners with 4 Zn and 4 Pu. Through its 6 O, Zn shares edges with 2 Pu, and corners with 8 Pb. Through its 6 O, Pu shares edges with 2 Zn, and corners with 8 Pb.", "The formation energy is relative to fcc Pb, hcp Zn, distorted δ-Pu (not its usual form, antiferromagnetic in r²SCAN, unlike the real metal) and O₂ molecules.", "Spin–orbit coupling changes the gap by at most a third, and on average narrows the direct gaps by under a third of the least one, so the bands are taken not to be inverted by it."]}, "run_times": {"relaxation_and_ground_state": ["The learned potential PET-OMat, first guess at the structure, which DFT may not use (12 atoms): 9 s on 4 vCPUs (AMD EPYC).", "r²SCAN single point, 11 runs (12 atoms): from 15 s (75 k-points, light settings) to 73 s (96 k-points, spin-polarised, light settings) on 4 vCPUs (Intel Xeon), summing to 9.2 min.", "r²SCAN single point, 15 runs (spin-polarised): from 7 s (24 atoms, 36 k-points, light settings) to 1.8 min (24 atoms, 120 k-points) on 16 vCPUs, summing to 11 min.", "r²SCAN relaxation (12 atoms, 108 k-points, spin-polarised, 11 steps): 2.3 min on 16 vCPUs (Intel Xeon).", "r²SCAN single point with band energies, 4 runs (24 atoms, spin-polarised): from 81 s (3×3×3 k-mesh, bands at 14 k-points) to 3.3 min (120 k-points, bands at 42 k-points) on 16 vCPUs (Intel Xeon), summing to 9.0 min.", "r²SCAN+SOC single point with band energies, 2 runs (24 atoms, 3×3×3 k-mesh): 8.4 min (bands at 14 k-points) and 15 min (with a search for the band edges over many further k-points) on 16 vCPUs.", "Together these used 13 vCPU-hours."]}}